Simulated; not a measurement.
{"formula": "NbGaSb", "space_group": "P4/nmm", "property": "optical response and colour of a metal", "method": {"name": "r²SCAN", "program": "dft", "known_error": "In our tests on 21 metals, its reflectance near 633 nm missed the measured one by 4 percentage points in the median, but by 19 to 28 in copper, TiN and AuAl₂, and in an earlier test by 38 in VN."}, "notes": ["The spectrum is that of independent particles, without local fields or spin–orbit coupling. The free electrons' damping isn't calculated, but taken as 0.1 eV. The transitions between bands are smeared by 0.1 eV, and their lifetimes, which would smooth peaks and dips, are left out.", "A reflectance is a flat surface's at normal incidence, and the colour is that of its mirror reflection in daylight. They and ε are means over polarisations. The film is free-standing and has that mean ε, and the sunlight is AM1.5G. The sphere is far smaller than the wavelength, and a value for a range is a mean over photon energy. The dip is the lowest clear local minimum from 390 to 750 nm, and its place is only rough.", "The lowest plasmon is taken as the first energy at which ε₁ rises through zero with an ε₂ under 2, or under 5 if that zero is sharp. The strongest peak of energy loss can lie far higher. Over 8 eV ε₁ often grazes zero, so the plasmon can be many eV wide, and another zero could have counted. Its energy hasn't been tested against measurement."], "structure": {"origin_choice": 2, "cell": {"a": 3.717, "c": 8.379}, "sites": [["Nb", "2c", 0.25, 0.25, 0.2543], ["Ga", "2a", 0.75, 0.25, 0], ["Sb", "2c", 0.25, 0.25, 0.6182]], "relaxed_in": "r²SCAN", "starting_structure": "a calculated one from the Alexandria database"}, "values": {"unscreened_plasma_energy_of_free_electrons_eV": 3.8, "least_unscreened_plasma_energy_over_polarisations_eV": 2.14, "polarisation_of_plasmon_and_onset": "across c", "lowest_plasmon_eV": 17.55, "interband_onset_eV": null, "reflectance_percent": {"450 nm": 48, "550 nm": 41, "633 nm": 39, "650 nm": 40}, "permittivity_at_633_nm": {"ε1": 9.4, "ε2": 12}, "dip_in_reflectance": {"wavelength_nm": 600, "reflectance_percent": 39}, "interband_ε2": {"0.5 eV": 24, "0.75 eV": 25, "1 eV": 23, "1.25 eV": 17, "1.5 eV": 16, "2 eV": 11, "3 eV": 17, "5 eV": 19}, "colour_CIELAB": {"L*": 70, "a*": -1, "b*": -7, "C*": 7}, "sunlight_absorbed_by_an_opaque_piece_percent": 52, "daylight_through_a_10_nm_film_percent": 31, "width_of_hyperbolic_range_eV": 0.0, "absorption_of_a_small_sphere_in_water_um2_per_um3": {"400 to 700 nm": 8.4, "700 to 1350 nm": 6.5}, "mean_interband_ε2_from_800_to_2500_nm": 21}, "ground_state": {"method": "r²SCAN", "program": "dft", "energy_above_hull_meV_per_atom": 40, "magnetic_order": "none"}, "notes_on_the_results": {"notes": ["The free electrons' plasma energy is 3.80 eV (4.4 across c and 2.1 along c). The plasmon is given for light polarised across c, where the crystal conducts best. That polarisation's ε₁ first rises through zero at 1.29 eV, but with an ε₂ of 14 that is too damped to count as a plasmon. The lowest zero that is sharp, or has little loss, is the plasmon at 17.55 eV.", "Up to 8 eV, the mean ε₂ of the transitions between bands has local peaks of 26 at 0.7 eV and 22 at 4.4 eV. For light polarised across c, the ε₂ of the transitions between bands is already over 1 at 0.3 eV, the lowest energy that is looked at, so no onset is given. A clear window, in which it stays under 1 just above the plasmon, is looked for only where the plasmon lies under 5 eV.", "At 633 nm, depending on the polarisation, it reflects 37% across c and 43% along c, a contrast of 5 points by the unrounded values.", "Between 0.5 and 5 eV, a small sphere of it in water absorbs with its most prominent peak at 1.88 eV, where its cross-section for each volume is 8.2 μm² per μm³ and ε is 6.8 + 16i for the polarisation that absorbs most. By 5 eV that cross-section has risen further, to 27. The sphere's plasmon needs ε₁ near −3.5 and a small ε₂.", "From 0.3 eV, the lowest energy that is looked at, to 1.29 eV, ε₁ is negative for one polarisation and positive for another, and that is the widest of several such stretches. But to count as hyperbolic it has to be larger in size than ε₂ in both, and no such range is 0.05 eV wide. Within that stretch it comes nearest at 0.52 eV, where ε is −37 + 30i across c and 21 + 43i along c."]}, "run_times": {"this_property": ["r²SCAN single point with independent-particle optics (6 atoms, 512 k-points, 86 bands, k·p interpolation between the k-points): 59 s on 4 vCPUs (AMD EPYC)."]}}